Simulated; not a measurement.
{"formula": "MnGaSe3", "space_group": "Pnma", "property": "lattice thermal conductivity", "of": {"temperature_K": 300}, "method": {"name": "the phonons' Boltzmann equation with three-phonon, four-phonon and isotope scattering but none by electrons or spins, and wave-like tunnelling between branches, on forces from r²SCAN", "program": "The DFT code, phono3py 4.13 and FourPhonon 1.3, with our own scripts for the force constants", "known_error": "In our test on six metals, against the lattice's part in published calculations that have the electrons' scattering, three came within 15% and three were about 2 to 4 times too high, and four carbides and nitrides that we checked for their high values were 4 to 9 times too high."}, "notes": ["The crystal is taken as perfectly ordered, and any mixing of its elements on one kind of site, as in a solid solution, would usually lower the conductivity, and greatly if their masses differ widely.", "The conductivity is a mean over directions, for the perfect lattice as it is at 0 K, whether or not that survives to this temperature.", "The force constants were fitted to the forces in 70 randomly displaced supercells, without the long-range forces of Born charges, which need a gap.", "The forces are those of the ferromagnetic state that was calculated, at 0 K. Heat that the spins carry is left out, and so is their scattering of phonons. That scattering would lower the lattice's part, above all where the spins are disordered.", "In r²SCAN the crystal has no gap, or one of under 0.1 eV. Heat that electrons carry, which is most of a good metal's, is left out, and so is their scattering of phonons. In our test, InAs, InSb and black phosphorus, whose calculated gaps are under 0.1 eV, came within 13% of their measured conductivities. Cu, TiC and θ-TaN came within 15% of the lattice's part in published calculations that have that scattering, but W was 4 times as high. Al was about 2 to 3.5 times as high as published even without it. TiN, HfN, TaC and NbC, which were checked for their high values, were 4 to 9 times as high as published lattice parts.", "The strongest bonds set the cubic forces' share, which says little of a loosely held atom.", "The carriers' medians are weighted by the heat that each mode carries, and that of the free path needn't be the product of the other two. These medians follow whichever modes still carry the heat, so more scattering can raise them.", "The carriers' speed along a direction is only its part that way, and the figures that name no direction are of the mean.", "Branches are counted from the lowest at each wavevector.", "The phonons' mesh has 325 wavevectors, and a listed mode's share of the heat is that of all its equivalent wavevectors together. The modes nearest Γ also stand for the longer waves that the mesh misses, so their shares, and those of the lowest frequencies, depend on the mesh.", "Tunnelling between branches is in the conductivity, and is left out of the shares of the heat and of the medians.", "An element's sites are numbered in the order in which the structure lists them.", "The heat capacity and the diffusivity too are the vibrations' alone.", "The supercells' electrons are smeared by 0.2 eV, which weakens any anomaly that comes from the Fermi surface.", "Wavevectors q are in the reciprocal axes of the conventional cell.", "The remaining notes are on the crystal's structure and ground state.", "Without a U, r²SCAN can turn an insulating sulfide or selenide with moments into a metal, as r²SCAN did GaV₄S₈ in our tests, though most such metals had no gap in HSE06 either.", "r²SCAN can give a metal moments that are too large, or that the real one lacks, and can choose the wrong order."], "caution": "The crystal's structure or ground state is in some doubt; see the notes after the results.", "structure": {"cell": {"a": 10.277, "b": 3.768, "c": 12.683}, "sites": [["Mn", "4c", 0.0983, 0.25, 0.1166], ["Ga", "4c", 0.2687, 0.25, 0.7976], ["Se", "4c", 0.0766, 0.25, 0.9063], ["Se", "4c", 0.0875, 0.25, 0.3247], ["Se", "4c", 0.2318, 0.25, 0.6102]], "relaxed_in": "r²SCAN", "starting_structure": "a calculated one from the Alexandria database"}, "values": {"conductivity_W_per_m_K": 2.2, "conductivity_by_axis_W_per_m_K": {"a": 1.2, "b": 4.2, "c": 1.2}, "isotopically_pure_conductivity_W_per_m_K": 2.2, "conductivity_in_100_nm_grains_W_per_m_K": 1.5, "conductivity_by_axis_within_one_100_nm_grain_W_per_m_K": {"a": 0.77, "b": 3.1, "c": 0.61}, "frequency_below_which_heat_is_carried_in_100_nm_grains_cm-1": {"50%": 51, "90%": 99}, "percent_of_heat_by_the_lowest_three_branches_in_100_nm_grains": 29, "lattice_thermal_diffusivity_mm2_per_s": 1.4, "isochoric_heat_capacity_MJ_per_m3_K": 1.6, "heat_carriers": {"median_free_path_nm": 19, "median_speed_km_per_s": 1.7, "median_lifetime_ps": 11, "percent_of_heat_capacity_that_carries_half_the_heat": 0.99}, "heat_carriers_along_the_best_direction": {"median_speed_km_per_s": 1.6, "median_lifetime_ps": 7.9, "percent_of_heat_capacity_that_carries_half_the_heat": 1.8}, "heat_carriers_along_the_worst_direction": {"median_speed_km_per_s": 1.7, "median_lifetime_ps": 79, "percent_of_heat_capacity_that_carries_half_the_heat": 0.03}, "frequency_below_which_heat_is_carried_cm-1": {"50%": 34, "90%": 91}, "percent_of_heat_by_frequency_cm-1": {"0 to 20": 29, "20 to 40": 27, "40 to 60": 18, "60 to 80": 11, "80 to 100": 8, "100 to 120": 3, "over 120": 3}, "percent_of_heat_by_branch": {"1": 17, "2": 19, "3": 7, "4": 7, "5": 13, "6": 4, "7 to 60": 34}, "modes_that_carry_the_most_heat": [{"branch": 1, "at": "q = (0, 0, 1/5)", "equivalent_wavevectors": 2, "frequency_cm-1": 10, "speed_km_per_s": 1.8, "lifetime_ps": 480, "percent_of_heat": 6.0}, {"branch": 5, "at": "q = (0, 1/13, 1/5)", "equivalent_wavevectors": 4, "frequency_cm-1": 32, "speed_km_per_s": 3.7, "lifetime_ps": 45, "percent_of_heat": 5.1}, {"branch": 2, "at": "q = (0, 1/13, 0)", "equivalent_wavevectors": 2, "frequency_cm-1": 13, "speed_km_per_s": 1.9, "lifetime_ps": 210, "percent_of_heat": 4.3}, {"branch": 4, "at": "q = (0, 1/13, 0)", "equivalent_wavevectors": 2, "frequency_cm-1": 29, "speed_km_per_s": 3.8, "lifetime_ps": 46, "percent_of_heat": 3.6}, {"branch": 2, "at": "q = (0, 0, 1/5)", "equivalent_wavevectors": 2, "frequency_cm-1": 11, "speed_km_per_s": 1.9, "lifetime_ps": 190, "percent_of_heat": 2.6}, {"branch": 2, "at": "q = (1/5, 0, 0)", "equivalent_wavevectors": 2, "frequency_cm-1": 14, "speed_km_per_s": 2.1, "lifetime_ps": 110, "percent_of_heat": 2.6}, {"branch": 3, "at": "q = (1/5, 0, 0)", "equivalent_wavevectors": 2, "frequency_cm-1": 19, "speed_km_per_s": 2.7, "lifetime_ps": 67, "percent_of_heat": 2.5}, {"branch": 2, "at": "q = (1/5, 1/13, 0)", "equivalent_wavevectors": 4, "frequency_cm-1": 18, "speed_km_per_s": 1.9, "lifetime_ps": 54, "percent_of_heat": 1.6}], "heat_capacity_weighted_anharmonic_linewidth_percent_of_frequency": 2.7, "cubic_forces_at_classical_thermal_displacements_percent_of_harmonic": 21, "four_phonon_percent_of_heat_carrying_phonons_scattering": 8, "tunnelling_percent_of_conductivity": 6}, "ground_state": {"method": "r²SCAN", "program": "dft", "energy_above_hull_meV_per_atom": 32, "magnetic_order": "ferromagnetic", "kind_of_order_is_decided_in_this_method": false}, "notes_on_the_results": {"notes": ["The conductivity would be 9% higher without four-phonon scattering, and 4% lower in the relaxation-time approximation.", "Our own correction for the longest sound waves, which phono3py's mesh samples poorly, gives 14% of the conductivity.", "The grains' walls are taken to scatter every phonon. The conductivity in grains includes 0.13 W/(m K) of tunnelling, which was calculated again with the walls' scattering added to the modes' widths. The values by axis within one grain include tunnelling.", "Tunnelling isn't calculated again for the mean values without four-phonon scattering and with one isotope of each element, but is held at 0.13 W/(m K).", "By the fitted force constants, the lowest optical mode at Γ is 22 cm⁻¹, with 60% of its kinetic energy on Se (28% on Se2 and 26% on Se3), 27% on Ga and 12% on Mn; and the lowest mode of the waves that double the cell, at q = (1/2, 0, 1/2), is 21 cm⁻¹, with 67% of its kinetic energy on Se (23% on Se1 and 22% on Se2), 18% on Mn and 14% on Ga. Under 40 cm⁻¹ the fit can be off by tens of cm⁻¹, and can hide a weak instability. A mode can be low because its atoms are heavy, so these shares needn't show which atom is held most loosely.", "A separate calculation of its harmonic spectrum, by frozen waves, found no imaginary mode at its own wavevectors.", "The remaining notes are on the crystal's structure and ground state.", "Started from a learned potential's guess instead, DFT relaxes the crystal into another form, with space group Pnma and 25.40 Å³ per atom, which is 4 meV per atom lower."]}, "run_times": {"this_property": ["Drawing of randomly displaced supercells: 1 s on 4 vCPUs (AMD EPYC).", "r²SCAN single point, 74 runs (spin-polarised): from 54 s (60 atoms, 18 k-points) to 5.4 min (100 atoms, 24 k-points) on 16 vCPUs (AMD EPYC), summing to 2.6 h.", "phono3py and FourPhonon, phonon Boltzmann transport with three-phonon scattering and randomly sampled four-phonon processes, after a fit of force constants to given forces (20 atoms, 325 three-phonon q-points): 3.2 min on 16 vCPUs (AMD EPYC).", "Together these used 43 vCPU-hours."]}}